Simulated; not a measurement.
{"formula": "Na2Li2ZnTeO6", "space_group": "C2", "property": "electric field gradients and quadrupole couplings", "method": {"name": "r²SCAN", "program": "dft", "known_error": "In our tests on 74 crystals, 83 quadrupole couplings of various elements lay typically 10% from the measured ones, and within 25% four times in five, though small ones can be far off."}, "notes": ["The gradients are for atoms at rest. Vzz is the tensor's principal value of largest size. A coupling is the size of eQVzz/h, for the isotope's tabulated quadrupole moment Q (Stone, IAEA, INDC(NDS)-0833, 2021). A site's number counts its element's sites in the structure's order.", "Spin–orbit coupling is left out, which can move the gradients at and beside Te. In our tests it moved some heavy elements' by next to nothing, and Bi's in Bi₂Se₃ by over half.", "The remaining notes are on the crystal's structure and ground state.", "The gap in r²SCAN is typically 20 to 30% too narrow, by our tests."], "caution": "Some of these results are doubtful; see the notes after them.", "structure": {"cell": {"a": 5.3, "b": 9.184, "c": 5.399, "beta": 106.73}, "sites": [["Na", "2a", 0, 0, 0], ["Na", "2a", 0, 0.3159, 0], ["Li", "2a", 0, 0.6414, 0], ["Li", "2b", 0, 0.1734, 0.5], ["Zn", "2b", 0, 0.8376, 0.5], ["Te", "2b", 0, 0.5056, 0.5], ["O", "4c", 0.2024, 0.6575, 0.7219], ["O", "4c", 0.2219, 0.3539, 0.701], ["O", "4c", 0.2345, 0.5065, 0.2832]], "relaxed_in": "r²SCAN", "starting_structure": "a calculated one from the Open Quantum Materials Database"}, "values": {"sites": {"Na1": {"Vzz_1e21_V_per_m2": -1.34, "asymmetry": 0.09, "Vzz_axis": "at 36° to its shortest bond (to O)", "isotope": "23Na", "quadrupole_coupling_size_MHz": 3.37, "highest_NQR_line_MHz": 1.69}, "Na2": {"Vzz_1e21_V_per_m2": -1.12, "asymmetry": 0.36, "Vzz_axis": "at 17° to its shortest bond (to O)", "isotope": "23Na", "quadrupole_coupling_size_MHz": 2.82, "highest_NQR_line_MHz": 1.44}, "Li1": {"Vzz_1e21_V_per_m2": -0.174, "asymmetry": 0.84, "isotope": "7Li", "quadrupole_coupling_size_MHz": 0.168, "highest_NQR_line_MHz": 0.093}, "Li2": {"Vzz_1e21_V_per_m2": 0.09, "asymmetry": 0.09, "isotope": "7Li", "quadrupole_coupling_size_MHz": 0.087, "highest_NQR_line_MHz": 0.043}, "Zn": {"Vzz_1e21_V_per_m2": -3.55, "asymmetry": 0.86, "isotope": "67Zn", "quadrupole_coupling_size_MHz": 10.5, "highest_NQR_line_MHz": 2.83}, "Te": {"Vzz_1e21_V_per_m2": -1.15, "asymmetry": 0.67}, "O1": {"Vzz_1e21_V_per_m2": 9.86, "asymmetry": 0.29, "isotope": "17O", "quadrupole_coupling_size_MHz": 6.11, "highest_NQR_line_MHz": 1.8}, "O2": {"Vzz_1e21_V_per_m2": 10.5, "asymmetry": 0.41, "isotope": "17O", "quadrupole_coupling_size_MHz": 6.5, "highest_NQR_line_MHz": 1.89}, "O3": {"Vzz_1e21_V_per_m2": 9.95, "asymmetry": 0.28, "isotope": "17O", "quadrupole_coupling_size_MHz": 6.16, "highest_NQR_line_MHz": 1.82}}}, "ground_state": {"method": "r²SCAN", "program": "dft", "energy_above_hull_meV_per_atom": 0, "magnetic_order": "none"}, "notes_on_the_results": {"notes": ["Where the asymmetry is near 1, Vzz's sign and axis say little."]}, "run_times": {"this_property": ["r²SCAN single point with electric field gradients (12 atoms, 288 k-points): 17 s on 4 vCPUs (AMD EPYC)."]}}